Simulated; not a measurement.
{"formula": "Hf2Au8Al", "space_group": "Immm", "property": "electric field gradients and quadrupole couplings", "method": {"name": "r²SCAN", "program": "dft", "known_error": "These runs use's own PAW data, which differ from the ground state's."}, "notes": ["The gradients are for atoms at rest. Vzz is the tensor's principal value of largest size. A coupling is the size of eQVzz/h, for the isotope's tabulated quadrupole moment Q (Stone, IAEA, INDC(NDS)-0833, 2021). A site's number counts its element's sites in the structure's order.", "Spin–orbit coupling is left out, which can move the gradients at and beside Hf and Au. In our tests it moved some heavy elements' by next to nothing, and Bi's in Bi₂Se₃ by over half."], "caution": "Some of these results are doubtful; see the notes after them.", "structure": {"cell": {"a": 4.737, "b": 6.642, "c": 12.623}, "sites": [["Hf", "4i", 0, 0, 0.2017], ["Au", "4g", 0, 0.2128, 0], ["Au", "4j", 0.5, 0, 0.3314], ["Au", "8l", 0, 0.2866, 0.3677], ["Al", "2c", 0.5, 0.5, 0]], "relaxed_in": "r²SCAN", "starting_structure": "a calculated one from the Alexandria database"}, "values": {"sites": {"Hf": {"Vzz_1e21_V_per_m2": 10.2, "asymmetry": 0.74, "isotope": "177Hf", "quadrupole_coupling_size_MHz": 829, "highest_NQR_line_MHz": 167}, "Au1": {"Vzz_1e21_V_per_m2": -4.99, "asymmetry": 0.69, "Vzz_axis": "along c", "isotope": "197Au", "quadrupole_coupling_size_MHz": 66.0, "highest_NQR_line_MHz": 35.6}, "Au2": {"Vzz_1e21_V_per_m2": 15.1, "asymmetry": 0.52, "Vzz_axis": "along a", "isotope": "197Au", "quadrupole_coupling_size_MHz": 200, "highest_NQR_line_MHz": 104}, "Au3": {"Vzz_1e21_V_per_m2": 16.9, "asymmetry": 0.42, "Vzz_axis": "towards a neighbouring Hf", "isotope": "197Au", "quadrupole_coupling_size_MHz": 224, "highest_NQR_line_MHz": 115}, "Al": {"Vzz_1e21_V_per_m2": 4.02, "asymmetry": 0.31, "isotope": "27Al", "quadrupole_coupling_size_MHz": 14.2, "highest_NQR_line_MHz": 4.19}}}, "ground_state": {"method": "r²SCAN", "program": "dft", "energy_above_hull_meV_per_atom": 57, "magnetic_order": "none"}, "notes_on_the_results": {"notes": ["By Löwdin's projections in the DFT code, Au1's d orbitals hold 9.65 electrons, and dxy + dx²−y² − (dxz + dyz)/2 − dz² is +0.06, with z along the axis of Vzz; Au2's d orbitals hold 9.63 electrons, and dxy + dx²−y² − (dxz + dyz)/2 − dz² is +0.03, with z along the axis of Vzz; Au3's d orbitals hold 9.59 electrons, and dxy + dx²−y² − (dxz + dyz)/2 − dz² is −0.04, with z along the axis of Vzz. These counts move charge from anions to cations, so they compare only between sites with like neighbours, and to about 0.03 electron. A positive imbalance makes Vzz more positive, but uneven p orbitals, which aren't counted, often outweigh it.", "The gradient at Au1, Au2 and Au3 is less sure than the known error says. Those of linear gold(I) were 11 to 38% too small, and those of square-planar gold(III) up to 1.9 mm/s off, most of all where the measured one is near zero.", "At Hf and Al, a coarser mesh of k-points may change the gradient by up to a quarter, or by 0.04 × 10²¹ V/m² where it is small."]}, "run_times": {"this_property": ["r²SCAN single point with electric field gradients (11 atoms, 1,024 k-points): 71 s on 4 vCPUs (Intel Xeon).", "r²SCAN single point with electric field gradients on a coarser k-mesh as a check (11 atoms, 480 k-points): 89 s on 4 vCPUs (Intel Xeon).", "r²SCAN single point (11 atoms, 480 k-points): 62 s on 4 vCPUs (Intel Xeon).", "Together these used 15 vCPU-minutes."]}}